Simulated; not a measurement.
{"formula": "SrAlOsO6", "space_group": "P312", "property": "electric field gradients and quadrupole couplings", "method": {"name": "r²SCAN", "program": "dft", "known_error": "These runs use the DFT code's usual PAW data, as the ground state did."}, "notes": ["The gradients are for atoms at rest. Vzz is the tensor's principal value of largest size. A coupling is the size of eQVzz/h, for the isotope's tabulated quadrupole moment Q (Stone, IAEA, INDC(NDS)-0833, 2021).", "Spin–orbit coupling is left out, which can move the gradients at and beside Os. In our tests it moved some heavy elements' by next to nothing, and Bi's in Bi₂Se₃ by over half.", "We haven't compared a gradient at Os with measurement, so the known error doesn't cover it.", "The gradients are those of the magnetic state, whose order, uneven filling of the orbitals or slight distortion can give a site a gradient or an asymmetry that the structure's symmetry forbids. Where it makes a site's atoms differ, the largest is given. An NQR line leaves out the hyperfine field of that order, which would split it.", "The gradient at Os depends on how its open d shell is filled, which spin–orbit coupling, left out here, can change. In our tests on four salts of Fe with nearly degenerate d orbitals, the splittings were mostly 1.6 to 3 times too large.", "The remaining notes are on the crystal's structure and ground state.", "The ground state's two gaps alone don't show whether spin–orbit coupling has inverted the bands.", "With spin–orbit coupling a gap in r²SCAN is usually too narrow, unless the bands are inverted, so it needn't be nearer the real one than the gap without.", "The magnetic orders were compared without spin–orbit coupling, which is strong on Os, and can change which is lowest.", "r²SCAN can choose the wrong magnetic order, or give one to a crystal that really has none."], "caution": "Some of these results are doubtful; see the notes after them.", "values": {"sites": {"Sr": {"Vzz_1e21_V_per_m2": -2.1, "asymmetry": 0.03, "isotope": "87Sr", "quadrupole_coupling_size_MHz": 15.5, "highest_NQR_line_MHz": 2.58}, "Al": {"Vzz_1e21_V_per_m2": -0.155, "asymmetry": 0.54, "isotope": "27Al", "quadrupole_coupling_size_MHz": 0.551, "highest_NQR_line_MHz": 0.157}, "Os": {"Vzz_1e21_V_per_m2": -34.8, "asymmetry": 0.1, "Vzz_axis": "along c", "isotope": "189Os", "quadrupole_coupling_size_MHz": 723, "highest_NQR_line_MHz": 362}, "O": {"Vzz_1e21_V_per_m2": 5.96, "asymmetry": 0.83, "isotope": "17O", "quadrupole_coupling_size_MHz": 3.69, "highest_NQR_line_MHz": 1.0}}}, "structure": {"cell": {"a": 5.046, "c": 5.339}, "sites": [["Sr", "1a", 0, 0, 0], ["Al", "1d", "1/3", "2/3", 0.5], ["Os", "1f", "2/3", "1/3", 0.5], ["O", "6l", 0.3903, 0.0015, 0.6981]], "relaxed_in": "r²SCAN", "starting_structure": "a calculated one from the Alexandria database"}, "ground_state": {"method": "r²SCAN", "program": "dft", "energy_above_hull_meV_per_atom": 20, "magnetic_order": "antiferromagnetic"}, "notes_on_the_results": {"notes": ["By Löwdin's projections in the DFT code, Os's d orbitals hold 5.45 electrons, and dxy + dx²−y² − (dxz + dyz)/2 − dz² is −0.31, with z along the axis of Vzz. These counts move charge from anions to cations, so they compare only between sites with like neighbours, and to about 0.03 electron. A positive imbalance makes Vzz more positive, but uneven p orbitals, which aren't counted, often outweigh it.", "Where the asymmetry is near 1, Vzz's sign and axis say little.", "The remaining notes are on the crystal's structure and ground state.", "Without a U, the gap in r²SCAN of a compound with moments on an open d shell can be several times too narrow."]}, "run_times": {"this_property": ["r²SCAN single point with electric field gradients (18 atoms, 256 k-points, spin-polarised): 2.4 min on 4 vCPUs (Intel Xeon).", "r²SCAN single point (18 atoms, 256 k-points, spin-polarised): 64 s on 16 vCPUs (Intel Xeon).", "Together these used 26 vCPU-minutes."]}}